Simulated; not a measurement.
{"formula": "Sr4Sn2Bi5", "space_group": "P2/m", "property": "relaxed structure and formation energy", "method": {"name": "r²SCAN+rVV10", "program": "dft"}, "notes": ["A learned potential took the relaxation's first steps, and DFT finished it. No distortion of lower symmetry was looked for, except any that an order of spins or orbitals brings, so the crystal may be unstable against one.", "The values with spin–orbit coupling rest on a further run, with no atom moved. All the others leave it out.", "The hull is built from a list of measured and predicted phases of these elements, in the same method. Most of those were relaxed by a learned potential and then loosely by DFT, which in a few left the potential's cell as it was.", "Without spin–orbit coupling, which lowers free atoms of Tl, Pb, Bi and Po, the cohesive energy is too high.", "The states at the Fermi level are averaged over about 0.1 eV.", "A label such as Sr1 counts that element's sites, in the structure's order.", "The formation energy is relative to fcc Sr (ferromagnetic in r²SCAN+rVV10, unlike the real metal; the moments lower that metal by about 8 meV per Sr atom), grey Sn and rhombohedral Bi.", "Our list of phases has no other structure of this formula, so none was compared."], "structure": {"cell": {"a": 8.286, "b": 4.755, "c": 9.645, "beta": 96.72}, "sites": [["Sr", "2m", 0.2591, 0, 0.586], ["Sr", "2m", 0.2791, 0, 0.1151], ["Sn", "2n", 0.4106, 0.5, 0.3652], ["Bi", "1b", 0, 0.5, 0], ["Bi", "2n", 0.0346, 0.5, 0.3355], ["Bi", "2n", 0.3526, 0.5, 0.8549]], "relaxed_in": "r²SCAN+rVV10", "before_relaxation": {"source": "a calculated one from the Alexandria database", "space_group": "P2/m", "cell": {"a": 8.161, "b": 4.741, "c": 10.136, "beta": 96.02}, "sites": [["Sr", "2m", 0.2534, 0, 0.5849], ["Sr", "2m", 0.2818, 0, 0.1244], ["Sn", "2n", 0.4183, 0.5, 0.3657], ["Bi", "1b", 0, 0.5, 0], ["Bi", "2n", 0.0441, 0.5, 0.3293], ["Bi", "2n", 0.3541, 0.5, 0.8609]]}}, "values": {"formation_energy_eV_per_atom": -0.708, "energy_above_hull_meV_per_atom": 54, "cohesive_energy_eV_per_atom": 3.2, "band_gap_eV": 0.0, "states_at_fermi_level_per_eV_per_atom": 0.42, "unenhanced_sommerfeld_coefficient_mJ_per_K2_per_mol_of_atoms": 0.98, "density_g_per_cm3": 7.18, "volume_Å3_per_atom": 34.31, "magnetic_order": "none", "formation_energy_with_spin_orbit_eV_per_atom": -0.716, "band_gap_with_spin_orbit_eV": 0.0, "states_at_fermi_level_with_spin_orbit_per_eV_per_atom": 0.35, "dimensions_of_bonding": 3, "is_polar": false, "nearest_neighbours_Å": {"Sn–Sn": 2.84, "Sn–Bi": 3.05, "Bi–Bi": 3.22, "Sr–Bi": 3.41, "Sr–Sn": 3.47}, "neighbours": {"Sr1": "4 Sn (2 at 3.52 and 2 at 3.61 Å) and 6 Bi (2 at 3.54, 2 at 3.55 and 2 at 3.73 Å)", "Sr2": "8 Bi at 3.41 to 3.91 Å and 2 Sn at 3.47 Å", "Sn": "1 Sn at 2.84 Å, 2 Bi at 3.05 and 3.09 Å and 6 Sr (2 at 3.47, 2 at 3.52 and 2 at 3.61 Å)", "Bi1": "4 Bi (2 at 3.22 and 2 at 3.38 Å) and 4 Sr at 3.41 Å", "Bi2": "1 Sn at 3.09 Å, 3 Bi (1 at 3.22, 1 at 3.29 and 1 at 3.51 Å) and 6 Sr (2 at 3.55, 2 at 3.73 and 2 at 3.91 Å)", "Bi3": "1 Sn at 3.05 Å, 3 Bi (1 at 3.38, 1 at 3.49 and 1 at 3.51 Å) and 6 Sr (2 at 3.54, 2 at 3.56 and 2 at 3.85 Å)"}, "lowest_mixture_of_other_formulas": [{"formula": "Sr2Bi3", "space_group": "Pnna", "share_of_atoms": 0.714, "formation_energy_eV_per_atom": -0.855, "structure_is_from": "the Materials Project"}, {"formula": "Sr3Sn4Bi", "space_group": "I4/mcm", "share_of_atoms": 0.208, "formation_energy_eV_per_atom": -0.726, "structure_is_from": "the Materials Project"}, {"formula": "Sn", "share_of_atoms": 0.078}], "energy_above_that_mixture_meV_per_atom": 54}, "notes_on_the_results": {"notes": ["No lower state came from starting with parallel or opposed spins."], "on_the_method": {"known_error": "On compounds with a large volume per atom in our tests, it missed measured formation enthalpies by 0.06 eV per atom and volumes by 1.7% on average. Its competing phases and elements may have used any of our builds. Put on one zero, their energies agreed within 0.13 meV per atom in nine of ten, but about one magnetic run in fifty ended in another state."}}, "run_times": {"relaxation_and_ground_state": ["The learned potential PET-MAD, first guess at the structure, which DFT may not use (11 atoms): 16 s on 4 vCPUs (AMD EPYC).", "r²SCAN+rVV10 single point (11 atoms, 24 k-points, spin-polarised): 22 s on 4 vCPUs (AMD EPYC).", "r²SCAN+rVV10 single point, 10 runs: from 6 s (11 atoms, 90 k-points, light settings) to 19 s (22 atoms, 45 k-points, spin-polarised, light settings) on 16 vCPUs (AMD EPYC), summing to 1.8 min.", "r²SCAN+rVV10 relaxation, 2 runs (11 atoms): 20 s (100 k-points, 8 steps) and 26 s (240 k-points, 5 steps) on 16 vCPUs (AMD EPYC).", "r²SCAN+rVV10 single point with band energies (11 atoms, 120 k-points, bands at 191 k-points): 26 s on 16 vCPUs (AMD EPYC).", "r²SCAN+rVV10 single point with density of states (11 atoms, 54 k-points, 432-point k-mesh for the density of states): 10 s on 16 vCPUs (AMD EPYC).", "r²SCAN+rVV10+SOC single point with density of states (11 atoms, 54 k-points, 432-point k-mesh for the density of states): 52 s on 16 vCPUs (AMD EPYC).", "Together these used 67 vCPU-minutes."]}}